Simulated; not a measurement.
{"formula": "BaBi4O6Br2", "space_group": "I4/mmm", "property": "relaxed structure and formation energy", "method": {"name": "r²SCAN+rVV10", "program": "dft", "known_error": "On layered crystals in our tests, it missed measured formation enthalpies by 0.08 eV per atom and volumes by 1.9% on average. Its competing phases and elements may have used any of our builds. Put on one zero, their energies agreed within 0.13 meV per atom in nine of ten, but about one magnetic run in fifty ended in another state."}, "notes": ["A learned potential took the relaxation's first steps, and DFT finished it. No distortion of lower symmetry was looked for, except any that an order of spins or orbitals brings, so the crystal may be unstable against one.", "The values with spin–orbit coupling rest on a further run, with no atom moved. All the others leave it out. In our tests on four compounds of Pb, formation energies lay 0.12 eV per atom below measured enthalpies on average without the coupling, and 0.03 below with it.", "The hull is built from a list of measured and predicted phases of these elements, in the same method. Most of those were relaxed by a learned potential and then loosely by DFT, which in a few left the potential's cell as it was.", "Without spin–orbit coupling, which lowers free atoms of Tl, Pb, Bi and Po, the cohesive energy is too high.", "The states at the Fermi level are averaged over about 0.1 eV.", "A label such as Bi1 counts that element's sites, in the structure's order.", "The formation energy is relative to bcc Ba, rhombohedral Bi, O₂ molecules and solid Br₂.", "Our list of phases has no other structure of this formula, so none was compared."], "caution": "Some of these results are doubtful; see the notes after them.", "structure": {"cell": {"a": 3.965, "c": 32.34}, "sites": [["Ba", "2a", 0, 0, 0], ["Bi", "4e", 0, 0, 0.2878], ["Bi", "4e", 0, 0, 0.4146], ["O", "4d", 0, 0.5, 0.25], ["O", "8g", 0, 0.5, 0.0568], ["Br", "4e", 0, 0, 0.1643]], "relaxed_in": "r²SCAN+rVV10", "before_relaxation": {"source": "a calculated one from the Materials Project", "space_group": "I4/mmm", "cell": {"a": 4.028, "c": 33.742}, "sites": [["Ba", "2a", 0, 0, 0], ["Bi", "4e", 0, 0, 0.2862], ["Bi", "4e", 0, 0, 0.4163], ["O", "4d", 0, 0.5, 0.25], ["O", "8g", 0, 0.5, 0.0557], ["Br", "4e", 0, 0, 0.1669]]}}, "values": {"formation_energy_eV_per_atom": -1.538, "energy_above_hull_meV_per_atom": 136, "cohesive_energy_eV_per_atom": 4.04, "band_gap_eV": 0.0, "states_at_fermi_level_per_eV_per_atom": 0.1, "unenhanced_sommerfeld_coefficient_mJ_per_K2_per_mol_of_atoms": 0.24, "density_g_per_cm3": 8.03, "volume_Å3_per_atom": 19.55, "magnetic_order": "none", "formation_energy_with_spin_orbit_eV_per_atom": -1.41, "band_gap_with_spin_orbit_eV": 0.0, "states_at_fermi_level_with_spin_orbit_per_eV_per_atom": 0.14, "dimensions_of_bonding": 2, "is_polar": false, "nearest_neighbours_Å": {"Bi–O": 2.19, "Ba–O": 2.7, "Bi–Br": 3.2}, "neighbours": {"Ba": "8 O at 2.70 Å [distorted BaO₈ cube]", "Bi1": "4 O at 2.33 Å and 4 Br at 3.20 Å [BiO₄Br₄ square antiprism]", "Bi2": "4 O at 2.19 Å and 4 Br at 3.79 Å", "O1": "4 Bi at 2.33 Å", "O2": "2 Bi at 2.19 Å (130° apart) and 2 Ba at 2.70 Å", "Br": "8 Bi (4 at 3.20 and 4 at 3.79 Å)"}, "shortest_distances_of_other_pairs_Å": {"Bi–Bi": 3.72, "Ba–Bi": 3.93, "Ba–Ba": 3.96}, "lowest_mixture_of_other_formulas": [{"formula": "Bi3O4Br", "space_group": "P4/mmm", "share_of_atoms": 0.615, "formation_energy_eV_per_atom": -1.353, "structure_is_from": "the Materials Project"}, {"formula": "BaBiO2Br", "space_group": "Cmcm", "share_of_atoms": 0.385, "formation_energy_eV_per_atom": -2.189, "structure_is_from": "the Materials Project"}], "energy_above_that_mixture_meV_per_atom": 136}, "notes_on_the_results": {"notes": ["Through its 8 O, Ba shares edges with 4 Ba and 8 Bi. Through its 4 O and 4 Br, Bi1 shares faces with 5 Bi, edges with 8 Bi, and corners with 8 Bi. Through its 4 O and 4 Br, Bi2 shares faces with 5 Bi, edges with 4 Ba and 4 Bi, and corners with 8 Bi.", "The strongest bonds, judged by their lengths, form layers, and the shortest contact between those is Bi–Br at 3.79 Å.", "The Bi₃O₄Br in the mixture lies 11 meV per atom below a measured form, which is in space group Pnna (COD 1529574).", "No moments survive from a start with parallel spins.", "It has no gap, as the valence and conduction bands overlap, by at least 0.46 eV.", "With spin–orbit coupling it has no gap, as the valence and conduction bands overlap by at least 0.48 eV. Without it there is none, as they overlap by at least 0.46 eV. The two overlaps come from different k-points, so a change in them needn't all be the coupling's.", "Its bands, in r²SCAN+rVV10, touch or overlap only slightly, and that functional can close a real gap."]}, "run_times": {"relaxation_and_ground_state": ["r²SCAN+rVV10 single point, 3 runs (13 atoms): from 10 s (81 k-points, light settings) to 14 s (49 k-points, spin-polarised) on 4 vCPUs (AMD EPYC), summing to 36 s.", "r²SCAN+rVV10 relaxation, 3 runs (13 atoms): from 10 s (200 k-points, 2 steps) to 20 s (200 k-points, 7 steps) on 16 vCPUs (AMD EPYC), summing to 44 s.", "r²SCAN+rVV10 single point with band energies, 2 runs (13 atoms, 200 k-points): 15 s (bands at 103 k-points) and 25 s (bands at 289 k-points) on 16 vCPUs (AMD EPYC).", "r²SCAN+rVV10 single point with band energies (13 atoms, 200 k-points, bands at 6 k-points): 17 s on 4 vCPUs (AMD EPYC).", "r²SCAN+rVV10 single point with density of states (13 atoms, 81 k-points, 648-point k-mesh for the density of states): 11 s on 16 vCPUs (AMD EPYC).", "r²SCAN+rVV10+SOC single point with density of states (13 atoms, 81 k-points, 648-point k-mesh for the density of states): 21 s on 16 vCPUs (AMD EPYC).", "r²SCAN+rVV10+SOC single point with band energies (13 atoms, 81 k-points, bands at 10 k-points): 13 s on 16 vCPUs (AMD EPYC).", "Together these used 38 vCPU-minutes."]}}